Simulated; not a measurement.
{"series": "Guests making the same hops into vacancies of amorphous Ru₈₀P₂₀, in which only the guest changes", "guest": "Nb", "host": "amorphous Ru₈₀P₂₀", "what": "One Nb atom on a site of Ru, hopping into a vacancy of that site's element beside it. A real glass needn't diffuse by vacancies, which can close up, above all when it's warm.", "method": "Plane-wave PAW DFT in our DFT code, in neutral cells at the host's own lattice, with a Gaussian smearing of 0.1 eV and no vibrational terms. r²SCAN relaxed the atoms to about 0.025 eV/Å, and ran climbing-image elastic bands to 0.06, at the one k-point (¼, ¼, ¼) and without the program's default test that a top has only one unstable direction. Its energies are single points with a search for lower electronic states, on a shifted 2×2×2 mesh, with a smooth cutoff centred on 510 eV, and are extrapolated to no smearing. PBEsol and RPBE have the same structures, scaled to the host's volume in that functional, with no relaxation or search of their own, so a very low barrier can come out negative. They start from r²SCAN's state, or for a foreign guest from V to Ni afresh, with a moment on it.", "search": "The learned potential PET-MAD-S 1.6 tried 96 random vacancies, each with up to three of its nearest like atoms. 89 stayed open at both ends of a hop with a barrier, and each took its easiest such hop. r²SCAN ran 12 of them for the host's own atom, and these are among those that it confirmed. So they aren't a fair sample of all its sites, and probably favour that atom over a guest. A guest starts from that atom's band. The potential also relaxed three bowed paths for it, and r²SCAN ran the lowest that went another way, if that was about as low. Other neighbours' hops, and the vacancy's way back round the guest, weren't tried.", "definitions": "The substitution energy is that of exchanging a host atom for the guest, with both elements as reservoirs. It and the binding count from any lower state to which the host relaxed once its atom was put back (host_settled_by_eV). A vacancy's formation energy is against its own element too. The binding is positive where the guest makes the vacancy cheaper to form. The barrier is the path's top over its start. The activation over the host's own atom is the guest's barrier, less that atom's on the same hop and less the binding. An element's reference is its crystal, relaxed in each functional: body-centred cubic Nb; hexagonal close-packed Ru. A rate is (kT/h) exp(−barrier/kT), with that prefactor assumed, for a guest that is already at the start. It ignores the hop back, and so is no rate of diffusion. Neighbours lie within 0.45 Å of the sum of the two covalent radii. Charges and volumes are Bader's, and are null where the program warned of unstable basins at or beside the guest, and for Be, whose charges proved erratic. Moments are Hirshfeld's, and in a host that is otherwise no magnet a small one on the cell alone may be an artefact. atoms_near lists those within 3.6 Å of the guest, by their x, y and z from it in Å. band is at the one k-point, and gives each image's distance of the guest from its start in Å, and its energy in eV. Of the other bands, an unfinished one was usually stopped as too high, so its top is no saddle, and one to no well ends under 0.05 eV below its top. band's_warnings are the program's own codes. estimated_change_at_a_relaxed_volume_eV comes from the pressures and the bulk modulus, and isn't included in any value.", "lab_check": "This missed its check. In 16 cases in Pd–Cu–Si and Fe–Ni–B glasses, changes between guests in the main method's mean activation over the host's own atom were set against those in measured activation energies of diffusion (as tabulated by Faupel et al., Rev. Mod. Phys., 2003). They were off by a mean of 0.92 eV, or 105% of their measured size, and 20 of the 45 over 0.3 eV had the right sign. No barrier, binding, substitution energy or vacancy's energy was checked by itself.", "known_errors": "Sites differ, and one guest's barriers in one host scatter by a median 60% of their mean. A missed path leaves a barrier too high. Twice as many bowed paths from another seed moved 48 barriers by a mean of 0.000 eV (0.0% of their mean size). Going from the one k-point to the mesh moved 1309 barriers of voids and vacancies by a mean of 0.05 eV (5% of their mean size), and a 3×3×3 mesh then moved 16 voids' barriers by a mean of 0.02 eV (1% of their mean size). VASP's r²SCAN, on the same structures, differed from 23 barriers by a mean of 0.005 eV (0.5% of their mean size). The test of a top's order left 13 voids' barriers unchanged, 12 of them in metallic glasses. Three more, in trial cells of nitrides, gave no comparison, as the repeat found a lower start. No larger cell was tried.", "the_host": {"cells": "3 periodic cells with no surface, chosen from four or five for a low energy and no strong Bragg peak, though so small a cell can be partly ordered or demixed. Learned potentials quenched them from the melt (NEP89, under 1 GPa, at about 2 and 40 K/ps). The learned PET-MAD-S 1.6 annealed each briefly and kept whichever of 500 or more local disturbances, swaps of unlike atoms among them, lowered it, and r²SCAN relaxed it to about zero stress. Such a glass can still settle further, and a deposited film can be more porous, less pure or crystalline.", "atoms_in_a_cell": {"P": 20, "Ru": 80}, "in_r²SCAN_without_spin": {"density_g_cm3": 10.66, "one_cell's_rough_bulk_modulus_GPa": 290, "states_at_the_Fermi_level_per_eV_and_atom": 0.82, "mean_Bader_charges_e": {"P": -0.18, "Ru": 0.04}}}, "over_the_hops": {"on_Ru_sites": {"substitution_energy_eV": {"count": 4, "mean": {"r²SCAN": -1.25, "PBEsol": -1.16, "RPBE": -1.14}, "r²SCAN's_range": [-1.4, -0.98], "r²SCAN's_standard_error": 0.1, "methods'_agreement_beyond_0.05_eV": {"on_each_member's_sign": {"agree": 4, "disagree": 0}, "on_each_pair's_order": {"agree": 6, "disagree": 0}}}, "binding_to_the_vacancy_eV": {"count": 4, "mean": {"r²SCAN": 0.23, "PBEsol": 0.22, "RPBE": 0.19}, "r²SCAN's_range": [-0.03, 0.61], "r²SCAN's_standard_error": 0.14, "methods'_agreement_beyond_0.05_eV": {"on_each_member's_sign": {"agree": 3, "disagree": 0, "too_close_to_tell": 1}, "on_each_pair's_order": {"agree": 5, "disagree": 0, "too_close_to_tell": 1}}}, "barrier_eV": {"count": 4, "mean": {"r²SCAN": 0.48, "PBEsol": 0.36, "RPBE": 0.43}, "r²SCAN's_range": [0.25, 0.69], "r²SCAN's_standard_error": 0.09, "methods'_agreement_beyond_0.05_eV": {"on_each_member's_sign": {"agree": 4, "disagree": 0}, "on_each_pair's_order": {"agree": 6, "disagree": 0}}}, "activation_over_the_host's_own_atom_eV": {"count": 4, "mean": {"r²SCAN": -0.73, "PBEsol": -0.82, "RPBE": -0.68}, "r²SCAN's_range": [0.06], "r²SCAN's_standard_error": 0.28, "methods'_agreement_beyond_0.05_eV": {"on_each_member's_sign": {"agree": 3, "disagree": 0, "too_close_to_tell": 1}, "on_each_pair's_order": {"agree": 6, "disagree": 0}}}}}, "hops": [{"hop": 1, "cell": 1, "between_sites_of": "Ru", "barrier_eV": {"r²SCAN": 0.57, "PBEsol": 0.51, "RPBE": 0.51}, "end_over_start_eV": {"r²SCAN": 0.39, "PBEsol": 0.31, "RPBE": 0.28}, "substitution_energy_eV": {"r²SCAN": -1.35, "PBEsol": -1.24, "RPBE": -1.21}, "binding_to_the_vacancy_eV": {"r²SCAN": 0.15, "PBEsol": 0.14, "RPBE": 0.12}, "activation_over_the_host's_own_atom_eV": {"PBEsol": -1.42, "RPBE": -1.18}, "barrier_of_the_host's_own_atom_eV": {"PBEsol": 1.78, "RPBE": 1.57}, "vacancy's_formation_energy_with_no_guest_eV": {"r²SCAN": 1.56, "PBEsol": 1.79, "RPBE": 1.5}, "log10_of_the_hop's_rate_per_s": {"100 °C": {"r²SCAN": 5.3, "PBEsol": 6.0, "RPBE": 6.1, "spread": 0.8}, "400 °C": {"r²SCAN": 8.9, "PBEsol": 9.3, "RPBE": 9.4, "spread": 0.5}}, "in_r²SCAN": {"with_no_vacancy": {"distance_from_the_site_Å": 0.2, "neighbours": {"P": {"count": 1, "shortest_Å": 2.6, "mean_Å": 2.6}, "Ru": {"count": 11, "shortest_Å": 2.62, "mean_Å": 2.79}}, "charge_e": 1.36, "volume_Å³": 12.1, "moment_μB": 0.0}, "at_the_start": {"neighbours": {"P": {"count": 1, "shortest_Å": 2.65, "mean_Å": 2.65}, "Ru": {"count": 10, "shortest_Å": 2.57, "mean_Å": 2.79}}, "charge_e": 1.35, "volume_Å³": 12.9, "moment_μB": 0.0}, "at_the_top": {"neighbours": {"P": {"count": 2, "shortest_Å": 2.83, "mean_Å": 2.94}, "Ru": {"count": 11, "shortest_Å": 2.49, "mean_Å": 2.98}}, "charge_e": 1.37, "volume_Å³": 13.6, "moment_μB": 0.0, "atoms_near": "Ru 0.88 0.53 -2.27; Ru 0.31 -1.01 2.40; Ru -2.53 0.24 0.84; Ru 2.52 -0.67 0.64; Ru -1.76 0.97 -1.80; P -0.07 -2.42 -1.45; Ru 2.23 2.03 -0.10; P -1.03 0.74 2.78; Ru 1.00 -2.84 0.57; P 0.40 3.19 0.68; Ru -2.15 -1.58 -1.94; Ru 1.91 1.20 2.46; Ru 2.17 -1.75 -1.91; Ru -1.90 2.90 0.21; Ru 0.16 3.11 -1.74"}, "moving_most_across_the_top": "the guest", "at_the_end": {"neighbours": {"P": {"count": 2, "shortest_Å": 2.57, "mean_Å": 2.6}, "Ru": {"count": 10, "shortest_Å": 2.57, "mean_Å": 2.79}}, "charge_e": 1.34, "volume_Å³": 12.7, "moment_μB": 0.0}, "jump_Å": 2.28, "neighbours_left_behind": 6, "other_atoms_that_moved_over_1_Å": [], "band": [[0.0, 0.0], [0.2, 0.19], [0.5, 0.19], [1.6, 0.51], [2.3, -0.16], [2.3, -0.23], [2.3, -0.19], [2.3, 0.08], [2.3, 0.42]], "band's_warnings": ["neb_end_point"], "moved_with_spin": false, "rise_in_the_cell's_pressure_from_start_to_top_GPa": 0.12, "estimated_change_at_a_relaxed_volume_eV": {"barrier": 0.0}}}, {"hop": 2, "cell": 1, "between_sites_of": "Ru", "barrier_eV": {"r²SCAN": 0.25, "PBEsol": 0.09, "RPBE": 0.16}, "end_over_start_eV": {"r²SCAN": -0.08, "PBEsol": -0.19, "RPBE": -0.13}, "substitution_energy_eV": {"r²SCAN": -1.28, "PBEsol": -1.17, "RPBE": -1.16}, "binding_to_the_vacancy_eV": {"r²SCAN": 0.61, "PBEsol": 0.59, "RPBE": 0.52}, "activation_over_the_host's_own_atom_eV": {"r²SCAN": -0.92, "PBEsol": -1.0, "RPBE": -0.85}, "barrier_of_the_host's_own_atom_eV": {"r²SCAN": 0.57, "PBEsol": 0.5, "RPBE": 0.5}, "vacancy's_formation_energy_with_no_guest_eV": {"r²SCAN": 1.53, "PBEsol": 1.74, "RPBE": 1.46}, "log10_of_the_hop's_rate_per_s": {"100 °C": {"r²SCAN": 9.5, "PBEsol": 11.7, "RPBE": 10.7, "spread": 2.2}, "400 °C": {"r²SCAN": 11.2, "PBEsol": 12.5, "RPBE": 11.9, "spread": 1.3}}, "in_r²SCAN": {"with_no_vacancy": {"distance_from_the_site_Å": 0.1, "neighbours": {"P": {"count": 1, "shortest_Å": 3.08, "mean_Å": 3.08}, "Ru": {"count": 11, "shortest_Å": 2.57, "mean_Å": 2.76}}, "charge_e": 1.35, "volume_Å³": 12.4, "moment_μB": 0.0}, "at_the_start": {"neighbours": {"P": {"count": 1, "shortest_Å": 3.05, "mean_Å": 3.05}, "Ru": {"count": 10, "shortest_Å": 2.6, "mean_Å": 2.8}}, "charge_e": 1.36, "volume_Å³": 13.9, "moment_μB": 0.0, "cell's_moment_μB": 0.6, "atoms_near": "Ru -1.94 1.72 -0.29; Ru 0.07 1.61 -2.13; Ru -0.69 -2.52 -0.74; Ru -1.81 -0.23 -2.03; Ru 0.65 -2.00 1.74; Ru -1.10 -0.23 2.50; Ru 1.55 0.45 2.25; Ru -0.43 2.25 1.71; P 1.48 -0.18 -2.67; Ru 1.70 2.54 -0.18; Ru -3.01 -0.54 0.51; Ru 1.64 -2.34 -2.15"}, "at_the_top": {"neighbours": {"P": {"count": 1, "shortest_Å": 2.64, "mean_Å": 2.64}, "Ru": {"count": 11, "shortest_Å": 2.61, "mean_Å": 3.0}}, "charge_e": 1.39, "volume_Å³": 14.2, "moment_μB": 0.0, "atoms_near": "Ru -0.47 -1.68 1.95; P 0.29 0.10 -2.63; Ru 0.46 0.78 2.51; Ru -1.08 1.78 -1.72; Ru 0.58 2.76 0.14; Ru 0.54 -2.01 -1.93; Ru -1.74 -2.30 -0.44; Ru 2.37 -0.81 1.73; P 0.35 -3.15 0.22; Ru -2.88 -0.07 -1.54; Ru 1.73 1.86 -2.10; Ru -2.85 1.72 0.30; Ru -2.19 0.08 2.69; Ru 2.55 -2.49 -0.30"}, "moving_most_across_the_top": "the guest", "at_the_end": {"neighbours": {"P": {"count": 1, "shortest_Å": 2.61, "mean_Å": 2.61}, "Ru": {"count": 12, "shortest_Å": 2.63, "mean_Å": 2.95}}, "charge_e": 1.39, "volume_Å³": 13.8, "moment_μB": 0.0}, "jump_Å": 2.1, "neighbours_left_behind": 5, "other_atoms_that_moved_over_1_Å": [], "band": [[0.0, 0.0], [0.3, 0.11], [0.7, 0.2], [1.2, 0.22], [1.6, 0.11], [2.0, -0.1], [2.1, -0.14]], "moved_with_spin": false, "rise_in_the_cell's_pressure_from_start_to_top_GPa": -0.84, "estimated_change_at_a_relaxed_volume_eV": {"barrier": -0.01}}}, {"hop": 3, "cell": 2, "between_sites_of": "Ru", "barrier_eV": {"r²SCAN": 0.69, "PBEsol": 0.6, "RPBE": 0.66}, "end_over_start_eV": {"r²SCAN": 0.36, "PBEsol": 0.41, "RPBE": 0.34}, "substitution_energy_eV": {"r²SCAN": -1.4, "PBEsol": -1.37, "RPBE": -1.3}, "binding_to_the_vacancy_eV": {"r²SCAN": -0.03, "PBEsol": -0.03, "RPBE": -0.03}, "activation_over_the_host's_own_atom_eV": {"r²SCAN": 0.06, "PBEsol": -0.02, "RPBE": 0.07}, "barrier_of_the_host's_own_atom_eV": {"r²SCAN": 0.67, "PBEsol": 0.65, "RPBE": 0.62}, "vacancy's_formation_energy_with_no_guest_eV": {"r²SCAN": 1.16, "PBEsol": 1.36, "RPBE": 1.12}, "log10_of_the_hop's_rate_per_s": {"100 °C": {"r²SCAN": 3.5, "PBEsol": 4.7, "RPBE": 4.0, "spread": 1.2}, "400 °C": {"r²SCAN": 8.0, "PBEsol": 8.6, "RPBE": 8.2, "spread": 0.6}}, "in_r²SCAN": {"with_no_vacancy": {"distance_from_the_site_Å": 0.3, "neighbours": {"P": {"count": 2, "shortest_Å": 2.55, "mean_Å": 2.69}, "Ru": {"count": 12, "shortest_Å": 2.59, "mean_Å": 2.88}}, "charge_e": 1.37, "volume_Å³": 12.5, "moment_μB": 0.0}, "at_the_start": {"neighbours": {"P": {"count": 2, "shortest_Å": 2.6, "mean_Å": 2.72}, "Ru": {"count": 11, "shortest_Å": 2.56, "mean_Å": 2.88}}, "charge_e": 1.34, "volume_Å³": 13.2, "moment_μB": 0.0}, "at_the_top": {"neighbours": {"P": {"count": 3, "shortest_Å": 2.6, "mean_Å": 2.78}, "Ru": {"count": 11, "shortest_Å": 2.42, "mean_Å": 2.98}}, "charge_e": 1.33, "volume_Å³": 13.0, "moment_μB": 0.0}, "moving_most_across_the_top": "the guest", "at_the_end": {"neighbours": {"P": {"count": 3, "shortest_Å": 2.51, "mean_Å": 2.69}, "Ru": {"count": 9, "shortest_Å": 2.49, "mean_Å": 2.84}}, "charge_e": 1.31, "volume_Å³": 12.7, "moment_μB": 0.0}, "jump_Å": 2.66, "neighbours_left_behind": 8, "other_atoms_that_moved_over_1_Å": ["P 1.0"], "band": [[0.0, 0.0], [0.6, 0.16], [1.0, 0.3], [1.3, 0.46], [1.9, 0.65], [2.3, 0.53], [2.6, 0.45], [2.7, 0.42]], "moved_with_spin": false, "rise_in_the_cell's_pressure_from_start_to_top_GPa": -0.38, "estimated_change_at_a_relaxed_volume_eV": {"barrier": -0.01}}}, {"hop": 4, "cell": 3, "between_sites_of": "Ru", "barrier_eV": {"r²SCAN": 0.42, "PBEsol": 0.25, "RPBE": 0.39}, "end_over_start_eV": {"r²SCAN": -1.09, "PBEsol": -1.33, "RPBE": -1.07}, "substitution_energy_eV": {"r²SCAN": -0.98, "PBEsol": -0.88, "RPBE": -0.88}, "binding_to_the_vacancy_eV": {"r²SCAN": 0.21, "PBEsol": 0.17, "RPBE": 0.16}, "activation_over_the_host's_own_atom_eV": {"r²SCAN": -0.78, "PBEsol": -0.83, "RPBE": -0.74}, "barrier_of_the_host's_own_atom_eV": {"r²SCAN": 1.0, "PBEsol": 0.92, "RPBE": 0.97}, "vacancy's_formation_energy_with_no_guest_eV": {"r²SCAN": 1.51, "PBEsol": 1.84, "RPBE": 1.46}, "log10_of_the_hop's_rate_per_s": {"100 °C": {"r²SCAN": 7.2, "PBEsol": 9.5, "RPBE": 7.6, "spread": 2.3}, "400 °C": {"r²SCAN": 10.0, "PBEsol": 11.2, "RPBE": 10.2, "spread": 1.2}}, "in_r²SCAN": {"with_no_vacancy": {"distance_from_the_site_Å": 0.1, "neighbours": {"P": {"count": 2, "shortest_Å": 2.57, "mean_Å": 2.83}, "Ru": {"count": 13, "shortest_Å": 2.54, "mean_Å": 2.91}}, "charge_e": 1.35, "volume_Å³": 12.1, "moment_μB": 0.0}, "at_the_start": {"neighbours": {"P": {"count": 2, "shortest_Å": 2.61, "mean_Å": 2.66}, "Ru": {"count": 11, "shortest_Å": 2.49, "mean_Å": 2.89}}, "charge_e": 1.38, "volume_Å³": 12.9, "moment_μB": 0.0, "atoms_near": "Ru -0.85 2.31 -0.38; Ru -0.68 -0.60 2.36; P 1.71 -1.13 1.62; Ru -0.63 -0.95 -2.37; P -2.27 0.44 -1.41; Ru 1.51 -2.06 -0.92; Ru -2.67 0.41 0.79; Ru 0.64 1.34 -2.42; Ru 2.01 2.11 -0.23; Ru 1.65 1.21 2.25; Ru -1.10 2.04 2.18; Ru 2.90 0.17 -1.32; Ru 0.41 -3.01 1.73"}, "at_the_top": {"neighbours": {"P": {"count": 2, "shortest_Å": 2.64, "mean_Å": 2.67}, "Ru": {"count": 10, "shortest_Å": 2.47, "mean_Å": 2.97}}, "charge_e": 1.39, "volume_Å³": 13.3, "moment_μB": 0.0, "atoms_near": "Ru -0.08 0.23 2.46; Ru -0.14 -0.24 -2.48; Ru 2.05 -1.34 -0.97; P -1.87 1.19 -1.43; Ru -2.22 1.20 0.83; P 2.21 -0.18 1.54; Ru -0.30 2.67 -0.35; Ru 1.07 -2.16 1.69; Ru 1.22 2.01 -2.47; Ru -2.41 -0.92 2.25; Ru -1.53 -2.63 -1.66; P 0.59 -2.42 -2.42; Ru -1.47 -3.05 0.96"}, "moving_most_across_the_top": "the guest", "at_the_end": {"neighbours": {"P": {"count": 3, "shortest_Å": 2.82, "mean_Å": 2.95}, "Ru": {"count": 12, "shortest_Å": 2.55, "mean_Å": 2.87}}, "charge_e": 1.41, "volume_Å³": 12.2, "moment_μB": 0.0}, "jump_Å": 2.07, "neighbours_left_behind": 5, "other_atoms_that_moved_over_1_Å": [], "band": [[0.0, 0.0], [0.0, 0.03], [0.1, 0.09], [0.3, 0.16], [0.9, 0.46], [1.5, -0.08], [1.9, -0.79], [2.0, -0.97], [2.1, -0.93], [2.1, -0.95], [2.1, -0.95]], "band's_warnings": ["neb_end_point"], "moved_with_spin": false, "rise_in_the_cell's_pressure_from_start_to_top_GPa": -0.69, "estimated_change_at_a_relaxed_volume_eV": {"barrier": -0.01}}}], "run_times": ["r²SCAN relaxations and elastic bands in our DFT code, for a hop into a vacancy, 4 runs (99 atoms): 25 to 40 s each on one H200.", "searches for lower electronic states, and single points in r²SCAN, PBEsol and RPBE, in our DFT code, 6 runs (99 to 100 atoms): 35 to 132 s each on one H200.", "a search for paths on the learned potential PET-MAD-S 1.6, 4 runs (99 atoms): 355 to 582 s each on 4 vCPUs (Intel Xeon).", "r²SCAN relaxations and elastic bands in our DFT code, for a hop into a vacancy, 4 runs (99 atoms): 31 to 55 s each on one H100.", "searches for lower electronic states, and single points in r²SCAN, PBEsol and RPBE, in our DFT code, 9 runs (99 to 100 atoms): 34 to 103 s each on one H100.", "r²SCAN relaxations in our DFT code, of a guest on the host's site, 4 runs (100 atoms): 158 to 354 s each on 8 vCPUs (AMD EPYC 9755).", "r²SCAN relaxation of an element's crystal in our DFT code, 2 runs (1 to 2 atoms): 9 to 12 s each on 8 vCPUs (AMD EPYC).", "PBEsol relaxation of an element's crystal in our DFT code, 2 runs (1 to 2 atoms): 7 to 9 s each on 8 vCPUs (AMD EPYC).", "RPBE relaxation of an element's crystal in our DFT code, 2 runs (1 to 2 atoms): 6 to 8 s each on 8 vCPUs (AMD EPYC)."]}